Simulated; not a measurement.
{"formula": "Ti4AuZn5", "space_group": "C2/m", "property": "relaxed structure and formation energy", "method": {"name": "r²SCAN", "program": "dft", "known_error": "On alloys and other crystals with few anions or none in our tests, it missed measured formation enthalpies by 0.05 eV per atom and volumes by 1.5% on average. Its competing phases and elements may have used any of our builds. Put on one zero, their energies agreed within 0.13 meV per atom in nine of ten, but about one magnetic run in fifty ended in another state."}, "notes": ["The values with spin–orbit coupling rest on a further run, with no atom moved and the spins started along c. All the others leave it out.", "The hull is built from a list of measured and predicted phases of these elements, in the same method. Most of those were relaxed by a learned potential and then loosely by DFT, which in a few left the potential's cell as it was.", "In our tests the cohesive energies of 22 transition metals missed by 0.4 eV per atom on average, and a compound carries its elements' errors in proportion.", "The states at the Fermi level are averaged over about 0.1 eV.", "A label such as Ti1 counts that element's sites, in the structure's order.", "The formation energy is relative to ω-Ti (lower in r²SCAN than its usual form), fcc Au and hcp Zn.", "Our list of phases has no other structure of this formula, so none was compared.", "r²SCAN can give a metal moments that are too large, or that the real one lacks, and can choose the wrong order."], "caution": "Some of these results are doubtful; see the notes after them.", "structure": {"cell": {"a": 16.317, "b": 3.936, "c": 5.604, "beta": 120.75}, "sites": [["Ti", "4i", 0.2039, 0, 0.2984], ["Ti", "4i", 0.3964, 0, 0.0985], ["Au", "2a", 0, 0, 0], ["Zn", "2c", 0, 0, 0.5], ["Zn", "4i", 0.1986, 0, 0.7972], ["Zn", "4i", 0.401, 0, 0.6042]], "relaxed_in": "r²SCAN", "before_relaxation": {"source": "a calculated one from the Alexandria database", "space_group": "C2/m", "cell": {"a": 13.347, "b": 4.474, "c": 5.449, "beta": 104.52}, "sites": [["Ti", "4i", 0.2015, 0, 0.318], ["Ti", "4i", 0.3943, 0, 0.1186], ["Au", "2a", 0, 0, 0], ["Zn", "2c", 0, 0, 0.5], ["Zn", "4i", 0.2018, 0, 0.8074], ["Zn", "4i", 0.4035, 0, 0.6135]]}}, "values": {"formation_energy_eV_per_atom": -0.246, "energy_above_hull_meV_per_atom": 83, "cohesive_energy_eV_per_atom": 3.2, "band_gap_eV": 0.0, "states_at_fermi_level_per_eV_per_atom": 0.59, "unenhanced_sommerfeld_coefficient_mJ_per_K2_per_mol_of_atoms": 1.4, "density_g_per_cm3": 7.68, "volume_Å3_per_atom": 15.47, "magnetic_order": "antiferromagnetic", "kind_of_order_is_decided_in_this_method": false, "net_moment_μB_per_formula_unit": 0.0, "formation_energy_with_spin_orbit_eV_per_atom": -0.255, "band_gap_with_spin_orbit_eV": 0.0, "states_at_fermi_level_with_spin_orbit_per_eV_per_atom": 0.59, "dimensions_of_bonding": 3, "is_polar": false, "nearest_neighbours_Å": {"Ti–Zn": 2.75, "Au–Zn": 2.78, "Zn–Zn": 2.79}, "neighbours": {"Ti1": "7 Zn at 2.75 to 2.84 Å, 4 Ti at 2.79 Å and 1 Au at 2.86 Å [cuboctahedron]", "Ti2": "8 Zn at 2.75 to 2.84 Å, 2 Ti at 2.79 Å and 2 Au at 2.83 Å [cuboctahedron]", "Au": "6 Zn (4 at 2.78 and 2 at 2.80 Å) and 6 Ti (4 at 2.83 and 2 at 2.86 Å) [cuboctahedron]", "Zn1": "6 Zn at 2.79 Å, 2 Au at 2.80 Å and 4 Ti at 2.81 Å [cuboctahedron]", "Zn2": "7 Ti (4 at 2.75, 2 at 2.77 and 1 at 2.84 Å) and 5 Zn (1 at 2.79, 2 at 2.80 and 2 at 2.82 Å) [cuboctahedron]", "Zn3": "6 Ti at 2.76 to 2.84 Å, 2 Au at 2.78 Å and 4 Zn (2 at 2.79 and 2 at 2.80 Å) [cuboctahedron]"}, "shortest_distances_of_other_pairs_Å": {"Au–Au": 3.94}, "lowest_mixture_of_other_formulas": [{"formula": "TiZn2", "space_group": "P6_3/mmc", "share_of_atoms": 0.75, "formation_energy_eV_per_atom": -0.29, "structure_is_from": "the Materials Project"}, {"formula": "TiAu", "space_group": "Pmma", "share_of_atoms": 0.15, "formation_energy_eV_per_atom": -0.478, "structure_is_from": "the Materials Project"}, {"formula": "Ti3Au", "space_group": "Pm-3n", "share_of_atoms": 0.1, "formation_energy_eV_per_atom": -0.387, "structure_is_from": "the Materials Project"}], "energy_above_that_mixture_meV_per_atom": 83}, "notes_on_the_results": {"notes": ["DFT reaches this structure both by itself and after a learned potential has taken the relaxation's first steps. No distortion of lower symmetry was looked for, except any that an order of spins or orbitals brings, so the crystal may be unstable against one.", "The crystal's relaxation moved far from the starting structure.", "The magnetic order is undecided, since the lowest states are too close to rank with confidence."]}, "run_times": {"relaxation_and_ground_state": ["The learned potential PET-MAD, first guess at the structure, which DFT may not use (10 atoms): 15 s on 4 vCPUs (AMD EPYC).", "r²SCAN single point, 3 runs (10 atoms): from 10 s (280 k-points, light settings) to 13 s (60 k-points, spin-polarised) on 4 vCPUs (AMD EPYC), summing to 36 s.", "r²SCAN single point, 38 runs (spin-polarised): from 9 s (10 atoms, 280 k-points, light settings) to 3.2 min (40 atoms, 84 k-points, light settings) on 16 vCPUs, summing to 24 min.", "r²SCAN relaxation, 7 runs (spin-polarised): from 17 s (10 atoms, 100 k-points, 4 steps) to 96 s (20 atoms, 324 k-points, 4 steps) on 16 vCPUs, summing to 4.9 min.", "r²SCAN single point (10 atoms, 315 k-points, spin-polarised, light settings): 58 s on 16 vCPUs (AMD EPYC).", "r²SCAN single point with band energies (20 atoms, 324 k-points, bands at 222 k-points, spin-polarised): 89 s on 16 vCPUs (AMD EPYC).", "r²SCAN single point with density of states (20 atoms, 70 k-points, 560-point k-mesh for the density of states, spin-polarised): 38 s on 16 vCPUs (AMD EPYC).", "r²SCAN+SOC single point with density of states (20 atoms, 70 k-points, 560-point k-mesh for the density of states): 2.9 min on 16 vCPUs (AMD EPYC).", "Together these used 9.2 vCPU-hours."]}}